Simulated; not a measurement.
{"formula": "SrMgGe", "space_group": "Pnma", "property": "electric field gradients and quadrupole couplings", "method": {"name": "r²SCAN", "program": "dft", "known_error": "In our tests on 74 crystals, 83 quadrupole couplings of various elements lay typically 10% from the measured ones, and within 25% four times in five, though small ones can be far off."}, "notes": ["The gradients are for atoms at rest. Vzz is the tensor's principal value of largest size. A coupling is the size of eQVzz/h, for the isotope's tabulated quadrupole moment Q (Stone, IAEA, INDC(NDS)-0833, 2021).", "The remaining notes are on the crystal's structure and ground state.", "A real form can lie above another if it is made at high pressure or temperature. DFT can also misrank two forms, as r²SCAN puts rutile above anatase, and hcp Co above bcc."], "caution": "The crystal's structure or ground state is in some doubt; see the notes after the results.", "structure": {"cell": {"a": 7.844, "b": 4.603, "c": 8.565}, "sites": [["Sr", "4c", 0.0151, 0.25, 0.1834], ["Mg", "4c", 0.1413, 0.25, 0.5629], ["Ge", "4c", 0.2804, 0.25, 0.8913]], "relaxed_in": "r²SCAN", "starting_structure": "a calculated one from the Materials Project"}, "values": {"sites": {"Sr": {"Vzz_1e21_V_per_m2": 3.38, "asymmetry": 0.17, "isotope": "87Sr", "quadrupole_coupling_size_MHz": 25.0, "highest_NQR_line_MHz": 4.15}, "Mg": {"Vzz_1e21_V_per_m2": 0.77, "asymmetry": 0.09, "Vzz_axis": "at 74° to its shortest bond (to Ge)", "isotope": "25Mg", "quadrupole_coupling_size_MHz": 3.72, "highest_NQR_line_MHz": 1.11}, "Ge": {"Vzz_1e21_V_per_m2": 5.77, "asymmetry": 0.33, "isotope": "73Ge", "quadrupole_coupling_size_MHz": 27.4, "highest_NQR_line_MHz": 4.52}}}, "ground_state": {"method": "r²SCAN", "program": "dft", "energy_above_hull_meV_per_atom": 11, "magnetic_order": "none"}, "notes_on_the_results": {"notes": ["The remaining notes are on the crystal's structure and ground state.", "The crystal lies 11 meV per atom above another structure of this formula, one built by analogy with a form of BaMgGe, in space group P4/nmm.", "In r²SCAN, a gap as narrow as this crystal's is often half the real one, or less."]}, "run_times": {"this_property": ["r²SCAN single point with electric field gradients (12 atoms, 128 k-points): 8 s on 4 vCPUs (AMD EPYC)."]}}